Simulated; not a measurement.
{"title": "Diffusion of Li through Mo₃Al, by Mo vacancies", "series": ["Guests in Mo₃Al, on the Mo site", "Li in intermetallic compounds, on a host atom's site"], "method": "Plane-wave PAW DFT in our DFT code, in a neutral periodic cell of the ideal crystal, of fixed size, at 0 K, with no zero-point energy or spin–orbit coupling. The learned potential PET-MAD-S 1.6 proposed starting structures, and gives none of the values. r²SCAN relaxed them with quicker settings: a 2×2×2 k-mesh, a smearing of 0.2 eV, coarser grids, larger cores for a host's late metals, and plane waves that fade out around 390 eV. r²SCAN's energies are single points at those structures, on a 5×5×5 mesh (interpolated from a coarser one) with that cutoff at 450 eV and a search for lower electronic and magnetic states, and are extrapolated from a smearing of 0.1 eV to none. PBEsol, RPBE and optB86b-vdW gave single points on the coarse mesh, with spin only where r²SCAN has moments and with those structures stretched to each one's own lattice, and take r²SCAN's correction for the mesh.", "search": "The potential found 12 forms and tried 64 paths between them. r²SCAN then made 13 relaxations, screened the saddles that could matter by single points, and made 3 climbing-image elastic bands, from bent starts. No saddle's vibrations were calculated. The search allows one vacancy, within 4.7 Å of the guest, and at most one host atom on a wrong site, so it leaves out clusters of vacancies. This is diffusion through the perfect lattice, while in a real film grain boundaries are often much faster.", "definitions": "The migration barrier is the highest saddle of the lowest path found on which the guest can travel without end, over the defect's lowest form. The pair has to travel as a whole, so the vacancy must also get round the guest, or leave it and come back. A binding energy is positive where the two attract. The activation energies are the highest saddle over the lone guest on its site, with and without the cost of making the vacancy, and hold at low temperature while few guests are paired. But where a vacancy costs less than the binding energy, most guests on these sites are paired in equilibrium, so the one with equilibrium vacancies counts from the pair, and equals the migration barrier. Clusters aren't allowed for. A guest that prefers another sort of site has to pay that difference too. A removed host atom goes to a reservoir at either of two limits. Each is where the host meets that pure element (body-centred cubic Mo; face-centred cubic Al) or, if that comes first, where the other element's vacancies cost nothing. Each method has its own limits, which are named as in r²SCAN. These are outer bounds, which ignore antisites, the host's other compounds and any that the guest would form. A relaxation volume is by how much the defect would swell a free crystal, and directions are on the conventional cell's three axes.", "known_errors": "Against measurements, the main method's activation energies with equilibrium vacancies, taken at a pure element's chemical potential or midway between the two and not at these records' narrower limits, were 51% off on average (2.25 eV, and at worst 101% too high, for Mo in MoSi₂) for 10 cases in TiC, ZrC, NbC, NiAl, MoSi₂, TiSi₂, CoSi₂ and TiN, and 9 were too high. That misses our mark for the values. The other functionals erred alike. The cell's size and the search's limits explain a part. The rest, which wasn't tested, is probably that real samples are off stoichiometry, and diffuse by clusters of defects or along boundaries. So diffusion in a real film may be many decades faster. The barrier wasn't checked apart from the other terms. In tests, a final mesh 1.6 times as dense moved 9 barriers by 0.01 eV on average (0.4% of their size, and 0.03 eV at most), and 21 vacancies' formation energies by 0.03 eV on average (1.4% of their size, and 0.13 eV at most). Cells of twice the size moved 14 barriers by 0.09 eV on average (3.0% of their size, and 0.39 eV at most), and 12 vacancies' formation energies by 0.07 eV on average (2.3% of their size, and 0.29 eV at most). VASP in our DFT code's place moved 7 barriers by 0.01 eV on average (0.3% of their size, and 0.02 eV at most), and 4 vacancies' formation energies by 0.01 eV on average (0.3% of their size, and 0.02 eV at most). The search can miss a lower path or form. Of 53 routes that a test searched again, twice as hard and with other potentials, 4 ended with a saddle or a resting form over 0.1 eV lower, and 2 with one that much higher, by up to 23% of the barrier. Binding energies are less sure in proportion. The denser mesh moved 7 of them by 0.03 eV on average (9% of their size, and 0.06 eV at most), and the larger cells moved 10 by 0.04 eV (10%, and 0.14 eV at most).", "doubts": ["Some of these results are doubtful; see the notes after them."], "host": {"name": "Mo₃Al", "structure": "Cr₃Si type (A15)", "space_group": "Pm-3n (223)", "r²SCAN lattice constants, Å": [4.947, 4.947, 4.947], "r²SCAN bulk modulus, GPa": 235, "supercell": "128 sites, at least 13.99 Å from their images", "formation energy, eV per atom": {"r²SCAN": -0.26, "PBEsol": -0.24, "RPBE": -0.23, "optB86b-vdW": -0.23}, "r²SCAN mean Bader charges, e": {"Mo": -0.39, "Al": 1.18}, "r²SCAN chemical potentials, in eV from the pure elements'": {"Mo-rich": {"Mo": 0.0, "Al": -1.03}, "Al-rich": {"Mo": -0.34, "Al": 0.0}}}, "values": {"migration barrier, eV": {"r²SCAN": 3.41, "PBEsol": 3.41, "RPBE": 3.17, "optB86b-vdW": 3.26}, "vacancy's formation energy, eV": {"against pure Mo": {"r²SCAN": 3.36, "PBEsol": 3.35, "RPBE": 3.05, "optB86b-vdW": 3.2}, "Mo-rich": {"r²SCAN": 3.36, "PBEsol": 3.35, "RPBE": 3.05, "optB86b-vdW": 3.2}, "Al-rich": {"r²SCAN": 3.02, "PBEsol": 3.03, "RPBE": 2.74, "optB86b-vdW": 2.9}}, "activation energy with equilibrium vacancies, eV": {"Mo-rich": {"r²SCAN": 6.02, "PBEsol": 5.99, "RPBE": 5.52, "optB86b-vdW": 5.74}, "Al-rich": {"r²SCAN": 5.67, "PBEsol": 5.68, "RPBE": 5.21, "optB86b-vdW": 5.44}}, "binding energy of the lowest pair, eV": {"r²SCAN": 0.76, "PBEsol": 0.76, "RPBE": 0.71, "optB86b-vdW": 0.72}, "activation energy at a fixed concentration of vacancies, eV": {"r²SCAN": 2.66, "PBEsol": 2.65, "RPBE": 2.47, "optB86b-vdW": 2.54}, "r²SCAN binding energy of a pair 4.63 Å apart, partly with the quicker settings, eV": -0.05, "the path's highest hop that moves the guest": {"in which": "the guest moves 3.16 Å", "its top over the lowest pair, eV": {"r²SCAN": 1.74, "PBEsol": 1.77, "RPBE": 1.64, "optB86b-vdW": 1.7}}, "directions": "That barrier is for travel along [0 1 0] or any equivalent. A vacancy that goes further than 4.7 Å from the guest wasn't tried, and might open more directions at that barrier.", "migration barrier in all three dimensions (an upper bound), eV": {"r²SCAN": 3.58, "PBEsol": 3.62, "RPBE": 3.35, "optB86b-vdW": 3.43}, "agreement": "r²SCAN, PBEsol, RPBE and optB86b-vdW put the migration barrier from 3.17 to 3.41 eV, a spread of 7% of r²SCAN's value."}, "rates": {"about": "Each is log₁₀ of a rate in s⁻¹, as ν exp(−E/kT) with that functional's energy. ν is 4.2 THz, the frequency in a sine-shaped well of the limiting hop's r²SCAN height, length and mass. That leaves out the entropy and the number of equivalent hops, which can add two or more decades, and an error of 0.1 eV is 0.75 decades at 400 °C.", "one pair's passages over the highest saddle": {"100 °C": {"r²SCAN": -33.5, "PBEsol": -33.4, "RPBE": -30.3, "optB86b-vdW": -31.4}, "400 °C": {"r²SCAN": -12.9, "PBEsol": -12.9, "RPBE": -11.1, "optB86b-vdW": -11.8}, "800 °C": {"r²SCAN": -3.4, "PBEsol": -3.4, "RPBE": -2.3, "optB86b-vdW": -2.7}}}, "the lowest form, in r²SCAN": {"form": "The guest is on a site of Mo, 0.27 Å from its centre. Empty site: Mo (2.2 Å from the guest).", "guest's nearest atoms' distances, Å": {"Al": [2.64, 2.64, 2.85, 2.85], "Mo": [2.72, 3.01, 3.01, 3.01, 3.01, 3.15, 3.15, 3.15, 3.15]}, "guest's Bader charge, e": 0.84, "guest's Bader volume, Å³": 3.4, "guest's moment, μB": 0.0, "relaxation volume, Å³": -3.2, "atoms around the guest (x y z from it, Å)": "Al -1.00 0.00 -2.44; Al -1.00 0.00 2.44; Mo 2.72 0.00 0.01; Al 1.48 2.43 0.00; Al 1.48 -2.44 0.00; Mo -0.97 2.57 -1.22; Mo -0.97 2.57 1.23; Mo -0.97 -2.57 -1.23; Mo -0.97 -2.57 1.23; Mo 1.50 -1.23 -2.47; Mo 1.50 1.23 -2.47; Mo 1.51 -1.23 2.48; Mo 1.51 1.23 2.48"}, "the highest saddle, in r²SCAN": {"on a hop in which": "an atom of Mo moves 3.15 Å", "that atom's nearest atoms' distances, Å": {"Mo": [2.41, 2.56], "Al": [2.48, 2.5], "Li": [2.55]}, "guest's nearest atoms' distances, Å": {"Mo": [2.49, 2.55, 2.93, 2.94, 2.96, 3.03, 3.08, 3.12], "Al": [2.59, 2.67, 2.86, 2.91]}, "guest's Bader charge, e": 0.82, "guest's Bader volume, Å³": 3.0, "guest's moment, μB": 0.0, "relaxation volume, Å³": -1.7, "atoms around the guest (x y z from it, Å)": "Mo -2.49 0.03 0.19; Mo 1.94 0.76 1.47; Al -1.24 0.03 -2.27; Al 1.26 -2.35 0.20; Al -1.14 0.06 2.62; Al 1.17 2.66 0.04; Mo 1.23 -1.21 -2.37; Mo 1.24 1.26 -2.36; Mo -1.24 -2.46 -1.06; Mo -1.28 2.52 -1.08; Mo -1.24 -2.44 1.41; Mo -1.22 2.50 1.39; Mo 1.31 -1.18 2.74"}, "path": {"about": "Energies here are r²SCAN's with the quicker settings, over form A, which is the lowest with the final ones. These hops can be repeated without end, and each round advances the guest by 2.47 Å along [0 1 0] on average.", "forms": {"A": {"energy, eV": 0.0, "form": "The guest is on a site of Mo, 0.27 Å from its centre. Empty site: Mo (2.2 Å from the guest)."}, "B": {"energy, eV": 0.53, "form": "The guest is on a site of Mo, 0.07 Å from its centre. Empty site: Mo (3.1 Å from the guest)."}}, "hops": [{"from": "A", "to": "B", "in which": "an atom of Mo moves 3.15 Å", "top, eV": 3.4}, {"from": "B", "to": "B", "in which": "the guest moves 3.16 Å", "top, eV": 1.76}, {"from": "B", "to": "A", "in which": "an atom of Mo moves 3.15 Å", "top, eV": 3.4}]}, "notes_on_the_results": {"doubts": ["A host atom's hop limits the path, and atoms can take wrong sites well under its top. Cycles with two host atoms on wrong sites weren't tried, so the barrier is an upper bound."]}, "run_times": ["r²SCAN relaxation of the perfect supercell, in our DFT code (128 atoms): 73 s on 16 vCPUs (AMD EPYC).", "r²SCAN single points at the full cutoff, on the fine mesh with a search for lower electronic states, and on the coarse mesh, in our DFT code, 7 runs (127 to 128 atoms): 38 to 52 s each on one H100.", "single points in PBEsol, RPBE, optB86b-vdW, in our DFT code, 4 runs (127 to 128 atoms): 11 to 31 s each on one H100.", "relaxations of a reference crystal or molecule in each functional, in our DFT code, 8 runs (1 to 8 atoms): 5 to 21 s each on 8 vCPUs (AMD EPYC, Intel Xeon).", "a search for forms and paths with the learned potential PET-MAD-S 1.6, which only proposes structures (127 atoms): 982 s on 8 vCPUs (Intel Xeon).", "a stretch of the search for the lowest path, which is many r²SCAN relaxations and elastic bands, in our DFT code (127 atoms): 123 s on one H100.", "a search for single sites' forms with the learned potential PET-MAD-S 1.6, which only proposes structures, 2 runs (127 to 128 atoms): 150 to 300 s each on 4 vCPUs (AMD EPYC).", "r²SCAN relaxations of one site, in our DFT code, 2 runs (127 to 128 atoms): 142 to 239 s each on 8 vCPUs (AMD EPYC, AMD EPYC 9755)."]}